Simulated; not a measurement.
{"formula": "Y3NiIr2In3", "space_group": "P-62m", "property": "plasma frequency and Fermi velocity", "method": {"name": "r²SCAN", "program": "The DFT code and BoltzTraP2 26.3.1", "known_error": "In our tests on 28 metals, its plasma frequencies missed the measured ones by 13% in the median and were mostly too high, most of all in the magnets Fe and FeSn, at 1.7 and 2.6 times the measured."}, "notes": ["BoltzTraP2 interpolated the bands from 1600 irreducible k-points. The sums over the Fermi surface are at 300 K, without spin–orbit coupling. The plasma frequency is Drude's, unscreened. All electrons are taken to have one mean free path λ, which isn't calculated. Correlations that make electrons heavier are left out."], "values": {"plasma_frequency_eV": 3.76, "rms_fermi_velocity_1e5_m_per_s": 4.55, "resistivity_times_mean_free_path_1e-16_ohm_m2": 17.6, "lowest_plasma_frequency_eV": 2.87, "highest_plasma_frequency_eV": 5.1, "resistivity_times_mean_free_path_along_best_axis_1e-16_ohm_m2": 10.5, "resistivity_times_mean_free_path_along_worst_axis_1e-16_ohm_m2": 26.6}, "structure": {"cell": {"a": 7.486, "c": 3.829}, "sites": [["Y", "3f", 0.4121, 0, 0], ["Ni", "1a", 0, 0, 0], ["Ir", "2d", "1/3", "2/3", 0.5], ["In", "3g", 0.7529, 0, 0.5]], "relaxed_in": "r²SCAN", "starting_structure": "a calculated one from the Open Quantum Materials Database"}, "ground_state": {"method": "r²SCAN", "program": "dft", "energy_above_hull_meV_per_atom": 0, "magnetic_order": "none"}, "notes_on_the_results": {"notes": ["The plasma frequency is 2.87 eV in the ab plane and 5.10 along c, with a root mean square of 3.76. On their own k-mesh, these sums have 0.54 states per eV and atom at the Fermi level.", "The resistivity times λ is 26.6 × 10⁻¹⁶ Ω m² in the ab plane and 10.5 along c, with a harmonic mean of 17.6."]}, "run_times": {"this_property": ["r²SCAN single point with band energies, 2 runs (9 atoms, 270 k-points): 26 s (bands at 56 k-points) and 35 s (bands at 108 k-points) on 4 vCPUs (AMD EPYC).", "r²SCAN single point with band energies, 7 runs (9 atoms, 270 k-points): from 20 s (bands at 260 k-points) to 57 s (bands at 1,600 k-points) on 16 vCPUs (AMD EPYC), summing to 3.5 min.", "BoltzTraP2, band interpolation and Boltzmann transport, 5 runs (9 atoms): from 6 s (7 bands, 260 irreducible k-points) to 24 s (7 bands, 1,600 irreducible k-points) on 4 vCPUs (Intel Xeon), summing to 53 s.", "Together these used 63 vCPU-minutes."]}}